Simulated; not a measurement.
{"formula": "NiPd4Se8", "space_group": "R-3m", "property": "plasma frequency and Fermi velocity", "method": {"name": "r²SCAN", "program": "The DFT code and BoltzTraP2 26.3.1", "known_error": "In our tests on 28 metals, its plasma frequencies missed the measured ones by 13% in the median and were mostly too high, most of all in the magnets Fe and FeSn, at 1.7 and 2.6 times the measured."}, "notes": ["BoltzTraP2 interpolated the bands from 231 irreducible k-points. The sums over the Fermi surface are at 300 K, without spin–orbit coupling. The plasma frequency is Drude's, unscreened. All electrons are taken to have one mean free path λ, which isn't calculated. Correlations that make electrons heavier are left out.", "These are the figures of the magnetic order that is given, and can change much with that order.", "The remaining notes are on the crystal's structure and ground state.", "Without a U, r²SCAN can turn an insulating sulfide or selenide with moments into a metal, as r²SCAN did GaV₄S₈ in our tests, though most such metals had no gap in HSE06 either.", "r²SCAN can give a metal moments that are too large, or that the real one lacks, and can choose the wrong order."], "structure": {"cell": {"a": 7.38, "c": 17.577}, "sites": [["Ni", "3a", 0, 0, 0], ["Pd", "3b", 0, 0, 0.5], ["Pd", "9d", 0.5, 0, 0.5], ["Se", "6c", 0, 0, 0.2429], ["Se", "18h", 0.1569, 0.8431, 0.0871]], "relaxed_in": "r²SCAN", "starting_structure": "a calculated one from the Alexandria database"}, "values": {"plasma_frequency_eV": 1.79, "rms_fermi_velocity_1e5_m_per_s": 3.35, "resistivity_times_mean_free_path_1e-16_ohm_m2": 58.8, "lowest_plasma_frequency_eV": 1.63, "highest_plasma_frequency_eV": 1.86, "resistivity_times_mean_free_path_along_best_axis_1e-16_ohm_m2": 56.0, "resistivity_times_mean_free_path_along_worst_axis_1e-16_ohm_m2": 65.6, "spin_polarisation_of_current_percent": 25}, "ground_state": {"method": "r²SCAN", "program": "dft", "energy_above_hull_meV_per_atom": 67, "magnetic_order": "ferrimagnetic"}, "notes_on_the_results": {"notes": ["The plasma frequency is 1.86 eV in the ab plane and 1.63 along c, with a root mean square of 1.79.", "The resistivity times λ is 56.0 × 10⁻¹⁶ Ω m² in the ab plane and 65.6 along c, with a harmonic mean of 58.8.", "The mean plasma frequency is 1.42 eV for the majority spin and 1.09 eV for the minority spin, which add in squares. In these sums the two spins have 0.06 and 0.17 states per eV and atom, with root-mean-square velocities of 5.33 and 2.36 × 10⁵ m/s. With one relaxation time, the current's spin polarisation is 25%, in favour of the majority spin."]}, "run_times": {"this_property": ["r²SCAN single point with band energies, 5 runs (13 atoms, 7×7×7 k-mesh, spin-polarised): from 25 s (bands at 44 k-points) to 72 s (bands at 320 k-points) on 16 vCPUs (Intel Xeon), summing to 4.1 min.", "BoltzTraP2, band interpolation and Boltzmann transport, 3 runs (13 atoms, 14 bands): from 4 s (44 irreducible k-points) to 5 s (231 irreducible k-points) on 4 vCPUs (AMD EPYC), summing to 13 s.", "Together these used 66 vCPU-minutes."]}}